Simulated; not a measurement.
{"formula": "SrZrPd2", "space_group": "P4/mmm", "property": "plasma frequency and Fermi velocity", "method": {"name": "r²SCAN", "program": "The DFT code and BoltzTraP2 26.3.1", "known_error": "In our tests on 28 metals, its plasma frequencies missed the measured ones by 13% in the median and were mostly too high, most of all in the magnets Fe and FeSn, at 1.7 and 2.6 times the measured."}, "notes": ["BoltzTraP2 interpolated the bands from 228 irreducible k-points. The sums over the Fermi surface are at 300 K, without spin–orbit coupling. The plasma frequency is Drude's, unscreened. All electrons are taken to have one mean free path λ, which isn't calculated. Correlations that make electrons heavier are left out."], "values": {"plasma_frequency_eV": 4.16, "rms_fermi_velocity_1e5_m_per_s": 5.02, "resistivity_times_mean_free_path_1e-16_ohm_m2": 15.2, "lowest_plasma_frequency_eV": 3.27, "highest_plasma_frequency_eV": 4.54, "resistivity_times_mean_free_path_along_best_axis_1e-16_ohm_m2": 13.6, "resistivity_times_mean_free_path_along_worst_axis_1e-16_ohm_m2": 19.7}, "structure": {"cell": {"a": 3.445, "c": 7.445}, "sites": [["Sr", "1a", 0, 0, 0], ["Zr", "1b", 0, 0, 0.5], ["Pd", "2h", 0.5, 0.5, 0.3087]], "relaxed_in": "r²SCAN", "starting_structure": "a calculated one from the Alexandria database"}, "ground_state": {"method": "r²SCAN", "program": "dft", "energy_above_hull_meV_per_atom": 40, "magnetic_order": "none"}, "notes_on_the_results": {"notes": ["The plasma frequency is 4.54 eV in the ab plane and 3.27 along c, with a root mean square of 4.16. On their own k-mesh, these sums have 0.58 states per eV and atom at the Fermi level.", "The resistivity times λ is 13.6 × 10⁻¹⁶ Ω m² in the ab plane and 19.7 along c, with a harmonic mean of 15.2."]}, "run_times": {"this_property": ["r²SCAN single point with band energies, 3 runs (4 atoms, 486 k-points): from 15 s (bands at 92 k-points) to 32 s (bands at 320 k-points) on 4 vCPUs (Intel Xeon), summing to 68 s.", "BoltzTraP2, band interpolation and Boltzmann transport, 2 runs (4 atoms, 4 bands): 7 s (92 irreducible k-points) and 8 s (228 irreducible k-points) on 4 vCPUs (Intel Xeon).", "Together these used 5.5 vCPU-minutes."]}}